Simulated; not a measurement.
{"material": "Re(0001) on BaO-ended BaZrO₃(001) (cubic perovskite structure)", "family": "metal films on oxides and halides", "design": {"metal": "Re(0001)", "substrate": "BaZrO3(001):BaO"}, "interface": "Re(0001) on BaO-ended BaZrO₃(001) (cubic perovskite structure)", "metal_structure": "hcp", "model": "A clean film on a clean face, at 0 K. It is strained to a common cell with at least six of its atoms to a layer, and never to a smaller one or a multiple of that, even where the two lattices match, so it usually meets the face at many different sites. The work of adhesion is the work to part them, or twice the metal's surface energy if that is less. The contact angle follows from it by the Young–Dupré equation.", "method": "r²SCAN+rVV10 with PAW at 450 eV, in the DFT code. The learned potential PET-MAD searched for the face's reconstruction and the film's placing, and DFT relaxed the lowest that it found, with the ceramic's lower half held and the film's outer layers rigid. There is no dipole correction. Each material's crystal and surface energy, and an insulator's band edges, were calculated once beforehand, and aren't among this design's timed runs.", "check_against_measurements": {"summary": "The work of adhesion was compared with published wetting, mostly read at second hand (Harding 1970, Ogino 1973, Li 1992, Gladkikh 2015, and others). Nearly all is of liquid drops, whose works were divided by 0.78, the median ratio of the liquids' measured tensions to the calculated surface energies. On 46 pairs, changes were 0.73 J/m² off, against 0.84 for predicting none, but changes of substrate alone were no better than predicting none, and Fe, Co and Ni on silica came out about 1 J/m² too low. So the least change is supported only for a change of metal. A single contact angle, fitted to all pairs, does better, at 0.60. Pairs that reacted in the laboratory were left out, though some are allowed here, such as Ti on MgO. The angle was not scored, and the height and the barrier are unchecked. Three pairs that were found later, on Y₂O₃ and BaTiO₃, were missed by 0.4 to 0.6 J/m², and leave those figures nearly as they are. Only 16 of the listed crystals were compared, so the rest are unchecked, as are films of Sb, Bi and compounds.", "properties": {"work of adhesion": {"bar": "missed, with an error in a change of 0.73 J/m² where at most 0.45 was allowed, and 73% of signs right where 80% were needed", "least_change_taken_as_resolved": "0.8 J/m²"}}, "failed": {"a work of adhesion's change between two substrates": "an error in a change of 0.68 J/m², against a bar of 0.45 and 0.60 for predicting no change"}}, "caution": "Some of these results are doubtful; see the notes after them.", "work_of_adhesion_J_per_m2": 0.93, "work_to_part_J_per_m2": 0.93, "work_to_part_before_sides_relax_J_per_m2": 2.06, "work_to_part_by_PET_MAD_J_per_m2": 0.72, "given_back_as_sides_relax_J_per_m2": {"film": 0.59, "ceramic": 0.54}, "contact_angle_degrees": 135, "metal_surface_energy_J_per_m2": 3.21, "ceramic_surface_energy_mean_of_both_faces_J_per_m2": 1.36, "first_layer_above_highest_ceramic_atom_angstrom": 2.5, "first_layer_to_nearest_ceramic_atom": {"Re–Ba": {"least_angstrom": 3.27, "mean_angstrom": 3.6, "film_atoms": 16, "film_atoms_near_the_least": 7, "near_means_within_angstrom": 0.35}, "Re–O": {"least_angstrom": 1.86, "mean_angstrom": 3.42, "film_atoms": 16, "film_atoms_near_the_least": 2, "near_means_within_angstrom": 0.35}, "Re–Zr": {"least_angstrom": 4.59, "mean_angstrom": 5.45, "film_atoms": 16, "film_atoms_near_the_least": 2, "near_means_within_angstrom": 0.35}}, "in_the_top_angstrom_of_a_cell_of_the_bare_face": "1 O and 1 Ba", "area_angstrom2": 105.5, "film_principal_strains": [0.0503, -0.0432], "angle_as_laid_between_film_shortest_in_plane_bond_and_face_shortest_repeat_degrees": 5.7, "k_mesh": [3, 2, 1], "electron_barrier_with_HSE06_edges_eV": 1.41, "ceramic_HSE06_gap_on_its_mesh_eV": 4.71, "barrier_range_over_the_middle_atoms_eV": 1.44, "barrier_definition": "The bulk's HSE06 conduction edge, lined up on the electrostatic potential at the slab's middle atoms, less the slab's r²SCAN+rVV10 Fermi level. The range is the span of those atoms' line-ups. That span is between single sites of a thin, relaxed slab, and isn't the mean's error. In 173 test designs the innermost atoms alone moved the mean by at most about 0.25 eV.", "bulk_HSE06_and_r2SCAN_edges_seconds_on_16_CPUs": 10, "structure_relaxed_by_PET_MAD": {"cell_angstrom": [[4.193, 8.387, 0.0], [-8.387, 8.387, 0.0], [0.0, 0.0, 26.984]], "elements": ["Ba", "Ba", "Ba", "Ba", "Ba", "Ba", "O", "O", "O", "O", "O", "O", "Zr", "Zr", "Zr", "Zr", "Zr", "Zr", "O", "O", "O", "O", "O", "O", "O", "O", "O", "O", "O", "O", "Ba", "Ba", "Ba", "Ba", "Ba", "Ba", "O", "O", "O", "O", "O", "O", "Zr", "Zr", "Zr", "Zr", "Zr", "Zr", "O", "O", "O", "O", "O", "O", "O", "O", "O", "O", "O", "O", "Re", "Re", "Re", "Re", "Re", "Re", "Re", "Re", "Re", "Re", "Re", "Re", "Re", "Re", "Re", "Re", "Re", "Re", "Re", "Re", "Re", "Re", "Re", "Re", "Re", "Re", "Re", "Re", "Re", "Re", "Re", "Re", "Re", "Re", "Re", "Re", "Re", "Re", "Re", "Re", "Re", "Re", "Re", "Re", "Re", "Re", "Re", "Re", "Re", "Re", "Re", "Re", "Re", "Re", "Re", "Re", "Re", "Re", "Re", "Re", "Re", "Re", "Re", "Re"], "positions_angstrom": [[-4.163, 4.091, 11.679], [-4.088, 8.442, 11.69], [-4.225, 12.441, 11.668], [-0.012, 0.148, 11.653], [-0.098, 4.133, 11.641], [-0.037, 8.454, 11.661], [2.115, 10.523, 11.625], [-1.967, 6.44, 11.669], [-2.045, 10.361, 11.653], [-2.065, 14.903, 12.299], [-6.324, 10.444, 11.652], [1.838, 6.17, 12.13], [-2.107, 2.108, 9.645], [-2.097, 6.308, 9.702], [-2.092, 10.468, 9.66], [-6.295, 6.301, 9.547], [-6.296, 10.479, 9.676], [2.074, 6.283, 9.568], [-0.001, 10.498, 9.561], [-4.256, 6.287, 9.769], [-4.195, 10.504, 9.604], [-4.192, 14.67, 9.856], [-0.0, 2.095, 9.554], [0.046, 6.284, 9.624], [-2.114, 4.215, 9.614], [-2.119, 8.391, 9.515], [-2.119, 12.636, 9.772], [-6.316, 8.341, 9.658], [2.122, 4.228, 9.684], [2.121, 8.334, 9.696], [-4.193, 4.193, 7.491], [-4.193, 8.387, 7.491], [-4.193, 12.58, 7.491], [0.0, 0.0, 7.491], [0.0, 4.193, 7.491], [0.0, 8.387, 7.491], [-2.097, 2.097, 7.491], [-2.097, 6.29, 7.491], [-2.097, 10.483, 7.491], [-6.29, 6.29, 7.491], [-6.29, 10.483, 7.491], [2.097, 6.29, 7.491], [-2.096, 2.097, 5.516], [-2.096, 6.29, 5.516], [-2.096, 10.483, 5.516], [-6.29, 6.29, 5.516], [-6.29, 10.483, 5.516], [2.097, 6.29, 5.516], [-0.0, 10.483, 5.502], [-4.194, 6.29, 5.502], [-4.194, 10.483, 5.502], [-4.194, 14.676, 5.502], [-0.0, 2.097, 5.502], [-0.0, 6.29, 5.502], [-2.097, 4.193, 5.5], [-2.097, 8.386, 5.5], [-2.097, 12.58, 5.5], [-6.29, 8.386, 5.5], [2.096, 4.193, 5.5], [2.096, 8.386, 5.5], [-0.022, 19.15, 14.922], [-2.058, 14.914, 14.142], [-4.366, 13.366, 14.88], [-2.293, 17.648, 14.884], [-4.573, 16.026, 14.86], [-2.339, 22.913, 14.002], [-2.698, 20.36, 14.95], [-5.009, 18.583, 14.899], [-7.35, 16.842, 14.943], [-5.36, 21.195, 14.826], [-7.601, 19.556, 14.899], [-5.799, 26.468, 14.822], [-5.621, 23.782, 14.73], [-7.935, 22.264, 14.899], [-1.811, 12.333, 14.928], [0.222, 16.514, 14.887], [-3.408, 12.146, 17.07], [-1.337, 16.319, 16.979], [-3.62, 14.775, 17.01], [-1.61, 18.971, 17.037], [-3.927, 17.402, 17.042], [-6.245, 15.777, 17.009], [-1.82, 21.621, 17.007], [-4.256, 20.013, 17.032], [-6.58, 18.405, 17.036], [-4.398, 22.639, 16.808], [-6.834, 21.036, 17.012], [-9.202, 19.466, 17.022], [-4.791, 25.225, 16.981], [-7.034, 23.668, 16.997], [-1.067, 13.743, 17.024], [1.024, 17.904, 17.009], [0.053, 19.132, 19.259], [-2.044, 14.938, 19.259], [-4.403, 13.366, 19.259], [-2.306, 17.559, 19.259], [-4.665, 15.987, 19.259], [-2.83, 22.801, 19.259], [-2.568, 20.18, 19.259], [-4.927, 18.608, 19.259], [-7.286, 17.035, 19.259], [-5.189, 21.228, 19.259], [-7.548, 19.656, 19.259], [-5.713, 26.47, 19.259], [-5.451, 23.849, 19.259], [-7.81, 22.277, 19.259], [-1.782, 12.318, 19.259], [0.315, 16.511, 19.259], [-3.442, 12.143, 21.484], [-1.345, 16.336, 21.484], [-3.704, 14.764, 21.484], [-1.607, 18.957, 21.484], [-3.966, 17.384, 21.484], [-6.325, 15.812, 21.484], [-1.869, 21.578, 21.484], [-4.228, 20.005, 21.484], [-6.587, 18.433, 21.484], [-4.49, 22.626, 21.484], [-6.849, 21.054, 21.484], [-9.208, 19.481, 21.484], [-4.752, 25.247, 21.484], [-7.111, 23.674, 21.484], [-1.083, 13.715, 21.484], [1.014, 17.909, 21.484]]}, "structure_relaxed_by_DFT": {"cell_angstrom": [[4.193, 8.387, 0.0], [-8.387, 8.387, 0.0], [0.0, 0.0, 26.984]], "elements": ["Ba", "Ba", "Ba", "Ba", "Ba", "Ba", "O", "O", "O", "O", "O", "O", "Zr", "Zr", "Zr", "Zr", "Zr", "Zr", "O", "O", "O", "O", "O", "O", "O", "O", "O", "O", "O", "O", "Ba", "Ba", "Ba", "Ba", "Ba", "Ba", "O", "O", "O", "O", "O", "O", "Zr", "Zr", "Zr", "Zr", "Zr", "Zr", "O", "O", "O", "O", "O", "O", "O", "O", "O", "O", "O", "O", "Re", "Re", "Re", "Re", "Re", "Re", "Re", "Re", "Re", "Re", "Re", "Re", "Re", "Re", "Re", "Re", "Re", "Re", "Re", "Re", "Re", "Re", "Re", "Re", "Re", "Re", "Re", "Re", "Re", "Re", "Re", "Re", "Re", "Re", "Re", "Re", "Re", "Re", "Re", "Re", "Re", "Re", "Re", "Re", "Re", "Re", "Re", "Re", "Re", "Re", "Re", "Re", "Re", "Re", "Re", "Re", "Re", "Re", "Re", "Re", "Re", "Re", "Re", "Re"], "positions_angstrom": [[-4.162, 4.098, 11.664], [-4.074, 8.431, 11.678], [-4.233, 12.413, 11.658], [0.015, 0.165, 11.657], [-0.142, 4.135, 11.638], [-0.066, 8.437, 11.654], [2.081, 10.546, 11.62], [-2.032, 6.354, 11.631], [-2.07, 10.414, 11.628], [-1.952, 14.866, 12.284], [-6.314, 10.461, 11.638], [1.701, 6.133, 12.312], [-2.115, 2.101, 9.642], [-2.108, 6.292, 9.678], [-2.097, 10.469, 9.643], [-6.294, 6.298, 9.562], [-6.298, 10.479, 9.667], [2.072, 6.281, 9.547], [-0.008, 10.486, 9.549], [-4.264, 6.288, 9.726], [-4.203, 10.5, 9.578], [-4.207, 14.672, 9.915], [-0.006, 2.089, 9.556], [0.047, 6.286, 9.641], [-2.119, 4.202, 9.571], [-2.116, 8.386, 9.538], [-2.132, 12.636, 9.725], [-6.329, 8.344, 9.654], [2.112, 4.234, 9.682], [2.113, 8.327, 9.719], [-4.193, 4.193, 7.491], [-4.193, 8.387, 7.491], [-4.193, 12.58, 7.491], [0.0, 0.0, 7.491], [0.0, 4.193, 7.491], [0.0, 8.387, 7.491], [-2.097, 2.097, 7.491], [-2.097, 6.29, 7.491], [-2.097, 10.483, 7.491], [-6.29, 6.29, 7.491], [-6.29, 10.483, 7.491], [2.097, 6.29, 7.491], [-2.096, 2.097, 5.516], [-2.096, 6.29, 5.516], [-2.096, 10.483, 5.516], [-6.29, 6.29, 5.516], [-6.29, 10.483, 5.516], [2.097, 6.29, 5.516], [-0.0, 10.483, 5.502], [-4.194, 6.29, 5.502], [-4.194, 10.483, 5.502], [-4.194, 14.676, 5.502], [-0.0, 2.097, 5.502], [-0.0, 6.29, 5.502], [-2.097, 4.193, 5.5], [-2.097, 8.386, 5.5], [-2.097, 12.58, 5.5], [-6.29, 8.386, 5.5], [2.096, 4.193, 5.5], [2.096, 8.386, 5.5], [0.156, 19.146, 14.942], [-1.962, 14.887, 14.144], [-4.281, 13.355, 14.875], [-2.173, 17.547, 14.902], [-4.472, 15.953, 14.888], [-2.51, 22.864, 14.169], [-2.476, 20.202, 14.901], [-4.819, 18.572, 14.938], [-7.163, 16.97, 14.931], [-5.035, 21.243, 14.896], [-7.41, 19.638, 14.908], [-5.604, 26.482, 14.887], [-5.372, 23.826, 14.855], [-7.636, 22.286, 14.888], [-1.674, 12.37, 14.918], [0.39, 16.504, 14.92], [-3.24, 12.156, 17.038], [-1.176, 16.306, 16.954], [-3.441, 14.771, 16.972], [-1.418, 18.954, 17.019], [-3.773, 17.387, 17.024], [-6.126, 15.768, 16.962], [-1.69, 21.602, 16.939], [-4.022, 20.018, 17.004], [-6.385, 18.415, 17.012], [-4.249, 22.646, 16.922], [-6.637, 21.046, 16.999], [-9.006, 19.507, 16.995], [-4.564, 25.255, 16.983], [-6.872, 23.679, 16.998], [-0.881, 13.763, 16.93], [1.22, 17.912, 17.003], [0.176, 19.128, 19.259], [-1.921, 14.934, 19.259], [-4.28, 13.362, 19.259], [-2.183, 17.555, 19.259], [-4.542, 15.983, 19.259], [-2.707, 22.797, 19.259], [-2.445, 20.176, 19.259], [-4.804, 18.603, 19.259], [-7.162, 17.031, 19.259], [-5.066, 21.224, 19.259], [-7.424, 19.652, 19.259], [-5.59, 26.466, 19.259], [-5.328, 23.845, 19.259], [-7.686, 22.272, 19.259], [-1.659, 12.313, 19.259], [0.438, 16.507, 19.259], [-3.319, 12.139, 21.484], [-1.222, 16.332, 21.484], [-3.581, 14.76, 21.484], [-1.484, 18.953, 21.484], [-3.843, 17.38, 21.484], [-6.202, 15.808, 21.484], [-1.746, 21.574, 21.484], [-4.105, 20.001, 21.484], [-6.464, 18.429, 21.484], [-4.367, 22.622, 21.484], [-6.726, 21.049, 21.484], [-9.084, 19.477, 21.484], [-4.629, 25.243, 21.484], [-6.988, 23.67, 21.484], [-0.96, 13.711, 21.484], [1.137, 17.904, 21.484]]}, "notes_on_the_results": {"warnings": ["This interface has reacted: the film has pulled 2 O out of place, breaking each one's shortest bond to the ceramic. So these works are not those of an intact interface.", "The ceramic's top, from which the height is taken, is at its highest O, and 0.62 Å above the bare face's. Of the atoms in its outer 1 Å, 2 of 6 O have risen by 0.59 to 0.62 Å and 4 of 6 Ba have risen by 0.10 to 0.12 Å. The rest have kept their heights within 0.1 Å."]}, "run_times": ["search of a film's placings with PET-MAD (124 atoms): 99 s on 16 vCPUs (AMD EPYC).", "r²SCAN+rVV10 relaxation of a slab, 5 runs (60 to 124 atoms): 70 to 1,556 s each on 16 vCPUs (AMD EPYC).", "r²SCAN+rVV10 levels of a slab (124 atoms): 77 s on 16 vCPUs (AMD EPYC)."]}